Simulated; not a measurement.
{"series": "Competing phases: rutile TiO₂ with 2 M for Ti and 2 interstitial H in 8 formula units, in the lowest arrangement found, stress-free", "what_changes": "M", "about": "These values are gathered from the members' own records, and the series may have further members that aren't given here. A pair of members is compared in the methods that have both. The methods disagree on it if two put it in opposite orders, each by more than any stated margin, and it's otherwise too close to tell if one is within that margin. Signs are counted likewise. A percentage is null where the mean size is within the margin. Agreement between methods doesn't show that they're right.", "quantities": [{"quantity": "the anatase phase's energy over the rutile one's, in meV per formula unit", "methods_and_checks": ["DFT in VASP at 0 K, in small ordered cells, from structures that the learned potential PET-MAD proposed. Each functional has its own relaxations, but for HSE06, which is on the r²SCAN+rVV10 structures. Of the checks against measurements that bear on such cells, r²SCAN+rVV10 passed none and missed 1, as the members' records say. A doped cell is one arrangement in one shape of cell, either of which can decide the sign of a change. Every method here puts undoped anatase, brookite and α-PbO₂-type TiO₂ below rutile, though all three are measured to lie above it."], "members": [{"member": "Al", "r²SCAN+rVV10": 36.1, "PBEsol": -11.7, "LDA": 11.2, "HSE06": -36.7}, {"member": "Ga", "r²SCAN+rVV10": 61.8, "PBEsol": 2.4, "LDA": 24.3, "HSE06": -11.1}, {"member": "In", "note": "As the cell repeats, its added In atoms form endless sheets of sites under 4.7 Å apart. The rutile cell ends in another form in r²SCAN+rVV10 than in PBEsol and the LDA, so their values are for different structures, in which some distances differ by about 1.6 Å or more, even at one volume.", "r²SCAN+rVV10": 79.9, "PBEsol": 8.6, "LDA": 32.7, "HSE06": 5.3}, {"member": "La", "note": "The rutile cell ends in another form in PBEsol than in r²SCAN+rVV10 and the LDA, so their values are for different structures, in which some distances differ by about 1.2 Å or more, even at one volume. From some starts the learned potential relaxed the rutile cell into another structure, which it put about 18 meV per formula unit lower, so that cell is probably only metastable. The rutile cell may be better seen as another phase, since in r²SCAN+rVV10 1 of its Ti's octahedra has twisted into a trigonal prism. The rutile cell may be better seen as another phase, since in the LDA 2 of its Ti's octahedra have twisted into trigonal prisms. The rutile cell is partly rebuilt, since in r²SCAN+rVV10 its framework has 5 bonds that the ideal phase lacks. The rutile cell is partly rebuilt, since in PBEsol its framework has 2 bonds that the ideal phase lacks. The rutile cell is partly rebuilt, since in the LDA its framework has 6 bonds that the ideal phase lacks. The functionals end in different forms of the rutile cell, whose framework's bonds number 50 in r²SCAN+rVV10, 45 in PBEsol and 51 in the LDA. The anatase cell is partly rebuilt, since its framework has 2 bonds that the ideal phase lacks. HSE06's energy for the rutile cell isn't for the form that r²SCAN+rVV10 kept, but for another of that functional's relaxed forms, which HSE06 puts 76 meV per formula unit lower.", "r²SCAN+rVV10": -149.4, "PBEsol": -137.6, "LDA": -119.6, "HSE06": -165.0}, {"member": "Sc", "note": "As the cell repeats, its added Sc atoms form endless rows of sites under 4.7 Å apart.", "r²SCAN+rVV10": 46.5, "PBEsol": -4.6, "LDA": 22.6, "HSE06": -29.0}, {"member": "Y", "note": "As the cell repeats, its added Y atoms form endless sheets of sites under 4.7 Å apart. The rutile cell ends in another form in the LDA than in r²SCAN+rVV10 and PBEsol, so their values are for different structures, in which some distances differ by about 1.5 Å or more, even at one volume. From some starts the learned potential relaxed the anatase cell into another structure, which it put about 14 meV per formula unit lower, so that cell is probably only metastable. The anatase cell is partly rebuilt, since its framework has 4 bonds that the ideal phase lacks.", "r²SCAN+rVV10": -38.9, "PBEsol": -83.3, "LDA": -83.7, "HSE06": -79.8}], "agreement": {"margin": 1.5, "all methods": {"on_each_member's_sign": {"agree": 3, "disagree": 3}, "on_each_pair's_order": {"agree": 15, "disagree": 0}}, "PBEsol against r²SCAN+rVV10": {"on_each_member's_sign": {"agree": 4, "disagree": 2}, "on_each_pair's_order": {"agree": 15, "disagree": 0}, "mean_difference": -43.7, "mean_absolute_difference_as_percent_of_the_mean_size": 69.3, "mean_absolute_difference_in_changes_between_members_as_percent_of_their_mean_size": 31.8}, "LDA against r²SCAN+rVV10": {"on_each_member's_sign": {"agree": 6, "disagree": 0}, "on_each_pair's_order": {"agree": 15, "disagree": 0}, "mean_difference": -24.8, "mean_absolute_difference_as_percent_of_the_mean_size": 50.4, "mean_absolute_difference_in_changes_between_members_as_percent_of_their_mean_size": 31.5}, "HSE06 against r²SCAN+rVV10": {"on_each_member's_sign": {"agree": 3, "disagree": 3}, "on_each_pair's_order": {"agree": 15, "disagree": 0}, "mean_difference": -58.7, "mean_absolute_difference_as_percent_of_the_mean_size": 85.4, "mean_absolute_difference_in_changes_between_members_as_percent_of_their_mean_size": 27.5}}}]}